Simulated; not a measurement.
{"formula": "K2AuP", "space_group": "Cmcm", "property": "spin–orbit splittings at the band edges", "method": {"name": "r²SCAN with spin–orbit coupling", "program": "dft", "known_error": "In our tests on 11 semiconductors with no atom heavier than tellurium, r²SCAN's split-off energies were typically 5% under the measured ones (in Carrier and Wei, arXiv:cond-mat/0403409), while its gaps are usually too narrow, and its spin splittings have had only one test against measurement (Sakano et al., arXiv:1205.3005)."}, "notes": ["The bands, and so the gap, were made self-consistent with spin–orbit coupling, with no atom moved.", "The crystal has an inversion, which with time reversal keeps every level twofold, so no band's spins are split.", "The remaining notes are on the crystal's structure and ground state.", "The gap in r²SCAN+rVV10 is typically 20 to 30% too narrow, by our tests."], "values": {"r²SCAN_gap_without_the_coupling_eV": 1.13, "r²SCAN_gap_with_the_coupling_eV": 1.04, "valence_top_at": "Γ", "conduction_bottom_at": "Γ", "valence_spin_splitting_meV": 0, "valence_spin_splitting_coefficient_α_eV_Å": 0, "conduction_spin_splitting_meV": 0, "conduction_spin_splitting_coefficient_α_eV_Å": 0}, "structure": {"cell": {"a": 9.68, "b": 7.396, "c": 6.086}, "sites": [["K", "8g", 0.1716, 0.3541, 0.25], ["Au", "4a", 0, 0, 0], ["P", "4c", 0, 0.7485, 0.25]], "relaxed_in": "r²SCAN+rVV10", "starting_structure": "a measured one from the Crystallography Open Database"}, "ground_state": {"method": "r²SCAN+rVV10", "program": "dft", "energy_above_hull_meV_per_atom": 0, "magnetic_order": "none"}, "notes_on_the_results": {"notes": ["Without the coupling, neither edge is a threefold level that lies clear of the other bands, so no split-off energy is given."]}, "run_times": {"this_property": ["r²SCAN single point, 2 runs (8 atoms): 8 s (48 k-points) and 9 s (180 k-points) on 4 vCPUs (AMD EPYC).", "r²SCAN single point with band energies, 2 runs (8 atoms, 48 k-points): 8 s (bands at 8 k-points) and 9 s (bands at 70 k-points) on 4 vCPUs (AMD EPYC).", "r²SCAN+SOC single point with band energies (8 atoms, 48 k-points, with a search for the band edges over many further k-points): 9 s on 16 vCPUs (AMD EPYC).", "Together these used 4.7 vCPU-minutes."]}}